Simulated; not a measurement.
{"formula": "Ba2TbReO6", "space_group": "Fm-3m", "property": "relaxed structure and formation energy", "method": {"name": "r²SCAN", "program": "our DFT code", "known_error": "On compounds of trivalent lanthanides with 4f in the core in our tests, it missed measured volumes by 1.5% and five formation enthalpies by 0.1 eV per atom on average. Its competing phases and elements may have used one too. Put on one zero, their energies agreed within 0.13 meV per atom in nine of ten, but about one magnetic run in fifty ended in another state."}, "notes": ["A learned potential took the relaxation's first steps, and DFT finished it. No distortion of lower symmetry was looked for, except any that an order of spins or orbitals brings, so the crystal may be unstable against one.", "The values with spin–orbit coupling rest on a further run, with no atom moved and the spins started along c. All the others leave it out. In our tests on six compounds, our DFT code and VASP differed by 0.01 eV per atom on average in the coupling's effect on the formation energy. The coupling's change in the states at the Fermi level is from a coarse mesh of k-points, which in our tests left it up to 0.06 per eV per atom off.", "The hull is built from a list of measured and predicted phases of these elements, in the same method. Most of those were relaxed by a learned potential and then loosely by DFT, which in a few left the potential's cell as it was.", "The states at the Fermi level are averaged over about 0.1 eV.", "Our list of phases has no other structure of this formula, so none was compared.", "Tb is calculated as trivalent, with its 4f electrons held in the core, so their moment and levels are left out. Its PAW file is pslibrary's, regenerated with an added f projector that was set by agreement with VASP.", "Without a U, r²SCAN can turn an insulating oxide or halide with moments into a metal.", "Its values with spin–orbit coupling are our DFT code's without it, plus the changes that VASP finds in r²SCAN, since our DFT code can't add it with our PAW files that hold 4f electrons in the core.", "The magnetic orders were compared without spin–orbit coupling, which is strong on Re, and can change which is lowest.", "r²SCAN can give a metal moments that are too large, or that the real one lacks, and can choose the wrong order."], "caution": "Some of these results are doubtful; see the notes after them.", "structure": {"cell": {"a": 8.405}, "sites": [["Ba", "8c", 0.25, 0.25, 0.25], ["Tb", "4a", 0, 0, 0], ["Re", "4b", 0.5, 0.5, 0.5], ["O", "24e", 0.2665, 0, 0]], "relaxed_in": "r²SCAN", "before_relaxation": {"source": "a calculated one from the Open Quantum Materials Database", "space_group": "Fm-3m", "cell": {"a": 8.4}, "sites": [["Ba", "8c", 0.25, 0.25, 0.25], ["Tb", "4a", 0, 0, 0], ["Re", "4b", 0.5, 0.5, 0.5], ["O", "24e", 0.2658, 0, 0]]}}, "values": {"formation_energy_eV_per_atom": -2.919, "energy_above_hull_meV_per_atom": 0, "band_gap_eV": 0.0, "states_at_fermi_level_per_eV_per_atom": 0.41, "unenhanced_sommerfeld_coefficient_mJ_per_K2_per_mol_of_atoms": 0.96, "density_g_per_cm3": 8.01, "volume_Å3_per_atom": 14.84, "magnetic_order_without_4f_moments": "antiferromagnetic", "kind_of_order_is_decided_in_this_method": true, "net_moment_without_4f_moments_μB_per_formula_unit": 0.0, "formation_energy_with_spin_orbit_eV_per_atom": -2.907, "band_gap_with_spin_orbit_eV": 0.0, "states_at_fermi_level_with_spin_orbit_per_eV_per_atom": 0.29, "dimensions_of_bonding": 3, "is_polar": false, "nearest_neighbours_Å": {"Re–O": 1.96, "Tb–O": 2.24, "Ba–O": 2.97}, "neighbours": {"Ba": "12 O at 2.97 Å [BaO₁₂ cuboctahedron]", "Tb": "6 O at 2.24 Å [TbO₆ octahedron]", "Re": "6 O at 1.96 Å [ReO₆ octahedron]", "O": "1 Re at 1.96 Å, 1 Tb at 2.24 Å and 4 Ba at 2.97 Å"}, "shortest_distances_of_other_pairs_Å": {"Ba–Tb": 3.64, "Ba–Re": 3.64}, "lowest_mixture_of_other_formulas": [{"formula": "Ba11Re4O24", "space_group": "I4_1/a", "share_of_atoms": 0.65, "formation_energy_eV_per_atom": -2.668, "structure_is_by_analogy": true}, {"formula": "Tb2O3", "space_group": "Ia-3", "share_of_atoms": 0.25, "formation_energy_eV_per_atom": -3.864, "structure_is_from": "the Materials Project"}, {"formula": "BaReO3", "space_group": "C2/m", "share_of_atoms": 0.083, "formation_energy_eV_per_atom": -2.357, "structure_is_from": "our own calculations"}, {"formula": "Re", "share_of_atoms": 0.017}], "energy_above_that_mixture_meV_per_atom": -22}, "notes_on_the_results": {"notes": ["The formation energy is relative to bcc Ba, hcp Tb (with weak ferromagnetic 5d moments in r²SCAN; another order or stacking of that metal may lie slightly lower), hcp Re and O₂ molecules.", "The relaxed crystal is itself among the listed phases, one from the Materials Project, and the Materials Project or the COD lists a sample in its space group.", "Formation energies here have false steps from one lanthanide to the next. In our tests against measurement, and relative to La₂O₃, the sesquioxides in plain r²SCAN are bound too weakly by 0.4 eV for each Pr, 0.25 for Nd and 0.1 for Sm, and too strongly for Tb to Tm. The steps are smaller in alloys. The energy above the hull mostly cancels these steps. These calculations overstate the lanthanides' contraction. In our r²SCAN tests against measured cells, insulators' volumes were typically 2% too large with Pr or Nd and 1 to 2% too small with Dy to Tm, against 0.5% too large with Y, La or Lu.", "The Re ions lie on a symmetry axis and, by a rough count from the net moment, may have their d level partly filled. Uniform strains that split it led to no clearly lower state, but no run started from a Jahn–Teller distortion that alternates from ion to ion. So r²SCAN could have missed a gap that needs such a distortion, or an order of the orbitals or charges."]}, "run_times": {"relaxation_and_ground_state": ["The learned potential PET-OMat, first guess at the structure, which DFT may not use (10 atoms): 10 s on 4 vCPUs (AMD EPYC).", "Our DFT code, r²SCAN single point, 12 runs: from 8 s (10 atoms, 4×4×4 k-mesh, spin-polarised) to 23 s (20 atoms, 108 k-points, spin-polarised, light settings) on 4 vCPUs, summing to 2.5 min.", "Our DFT code, r²SCAN single point, 6 runs (spin-polarised): from 6 s (20 atoms, 108 k-points, light settings) to 50 s (40 atoms, 64 k-points, light settings) on 16 vCPUs (AMD EPYC), summing to 1.7 min.", "Our DFT code, r²SCAN relaxation, 3 runs (spin-polarised): from 9 s (10 atoms, 7×7×7 k-mesh, 5 steps) to 23 s (20 atoms, 150 k-points, 9 steps) on 16 vCPUs (AMD EPYC), summing to 54 s.", "Our DFT code, r²SCAN single point with band energies (20 atoms, 338 k-points, bands at 98 k-points, spin-polarised): 27 s on 16 vCPUs (AMD EPYC)."]}}